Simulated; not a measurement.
{"formula": "TlAg2MnBr6", "space_group": "R3", "property": "Bader charges", "method": {"name": "r²SCAN+U+rVV10 (U = 1.7 eV on Mn), with Bader's analysis of the density", "program": "our DFT code", "known_error": "In our tests on over 100 crystals, our DFT code's and VASP's mean charges of an element differed by 0.01 e in the median, and by about 0.3 e at most, in perchlorates, where our DFT code's match a calculation with all the electrons."}, "notes": ["A Bader charge is not an oxidation state: in a salt it's usually smaller, and in an alloy it also counts how the atoms share the space.", "Our own script averages the atoms' charges, and gives any maximum of the density on a bond between two like atoms of a non-metal or metalloid to those atoms.", "Electrons between the atoms, as in an electride, count as an atom's unless the density has a maximum there.", "The values leave out spin–orbit coupling.", "The remaining notes are on the crystal's structure and ground state.", "r²SCAN+U+rVV10 can choose the wrong magnetic order, or give one to a crystal that really has none."], "caution": "The crystal's structure or ground state is in some doubt; see the notes after the results.", "structure": {"cell": {"a": 7.086, "c": 19.5}, "sites": [["Tl", "3a", 0, 0, 0], ["Ag", "3a", 0, 0, 0.1922], ["Ag", "3a", 0, 0, 0.7097], ["Mn", "3a", 0, 0, 0.5227], ["Br", "9b", 0.0077, 0.3349, 0.4541], ["Br", "9b", 0.0886, 0.7464, 0.2786]], "relaxed_in": "r²SCAN+U+rVV10 (U = 1.7 eV on Mn)", "starting_structure": "a calculated one from the Alexandria database"}, "values": {"mean_charges_e": {"Tl": 0.71, "Ag": 0.6, "Mn": 1.36, "Br": -0.55}, "mean_basin_volumes_Å3": {"Tl": 31.1, "Ag": 18.7, "Mn": 12.6, "Br": 33.5}}, "ground_state": {"method": "r²SCAN+U+rVV10", "program": "our DFT code", "energy_above_hull_meV_per_atom": 60, "magnetic_order": "antiferromagnetic", "kind_of_order_is_decided_in_this_method": false}, "notes_on_the_results": {"notes": ["The remaining notes are on the crystal's structure and ground state.", "The crystal's relaxation moved far from the starting structure.", "The crystal's relaxation began in space group P1 with 10 atoms in the primitive cell, and ended within 0.03 Å of the higher symmetry of space group R3.", "The magnetic order is undecided, since the lowest states are too close to rank with confidence.", "The crystal comes out as a metal with its U, which suits insulators: a U favours moments, and an order of charges or orbitals that would open a gap can be missed."]}, "run_times": {"this_property": ["Our DFT code, r²SCAN+U+rVV10 single point with Bader charges (20 atoms, 196 k-points, spin-polarised): 11 min on 16 vCPUs (Intel Xeon)."]}}